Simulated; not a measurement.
{"formula": "LiCe2TiO6", "space_group": "P2_1/c", "property": "effective masses", "method": {"name": "r²SCAN+U without spin–orbit coupling or phonons, as the bare bands' conductivity masses, averaged over each edge's carriers at 300 K", "program": "The DFT code and BoltzTraP2 26.3.1", "known_error": "Our tests don't cover masses that fail their checks, or that are from a gap under 0.1 eV."}, "notes": ["Values are capped at 50 mₑ. A heavier mass is only rough, and the interpolation's noise can make it far too light.", "These masses can depend strongly on the U, and with the same U two codes differed by a quarter in one of our tests. Real carriers in such a crystal may hop as small polarons, which are left out.", "The remaining notes are on the crystal's structure and ground state.", "In our tests on UO₂, CeO₂ and CeF₃, the gap in r²SCAN+U was about 1 to 3 eV too narrow (against the measured gaps in Chen and Kaltsoyannis, J. Phys. Chem. C 126, 11426, 2022; Lukens et al., Chemical Science, 2023; and Itoh et al., Journal of Luminescence, 2009).", "r²SCAN+U can choose the wrong magnetic order, or give one to a crystal that really has none."], "caution": "Some of these results are doubtful; see the notes after them.", "structure": {"cell": {"a": 5.404, "b": 5.686, "c": 9.36, "beta": 124.59}, "sites": [["Li", "2a", 0, 0, 0], ["Ce", "4e", 0.2316, 0.0648, 0.7483], ["Ti", "2d", 0.5, 0, 0.5], ["O", "4e", 0.1519, 0.1821, 0.4467], ["O", "4e", 0.2601, 0.7086, 0.4396], ["O", "4e", 0.3696, 0.04, 0.2592]], "relaxed_in": "r²SCAN+U (U = 1 eV on Ce and 1.4 eV on Ti)", "starting_structure": "a calculated one from the Alexandria database"}, "values": {"electron_mass_mₑ": null, "hole_mass_mₑ": null}, "ground_state": {"method": "r²SCAN+U", "program": "dft", "energy_above_hull_meV_per_atom": 46, "magnetic_order": "antiferromagnetic", "kind_of_order_is_decided_in_this_method": false}, "notes_on_the_results": {"notes": ["Carrier masses, by BoltzTraP2 on the DFT code's bands in r²SCAN+U without spin–orbit coupling, whose gap is 0.06 eV. They are averaged over the carriers in all of a band edge's valleys at 300 K, with one relaxation time, and over magnetic domains. The figures in these notes are only a guide, and aren't given as values.", "Electrons: 23.5 mₑ normal to the ab plane, 670 along b and 770 along a, with a harmonic mean of 66. Their density-of-states mass, with all bands and valleys, is 22.4 mₑ. At the edge's own wavevector, the next band of its spin lies 0.09 eV higher. Among the states within 0.1 eV of the edge, that vertical distance falls to zero.", "Holes: 34.4 mₑ at 20° from the normal to the ab plane, 110 along b and 160 at 20° from a, with a harmonic mean of 67. Their density-of-states mass, with all bands and valleys, is 21.4 mₑ. At the edge's own wavevector, the next band of its spin lies 0.09 eV lower. Among the states within 0.1 eV of the edge, that vertical distance falls to zero.", "The magnetic cell is twice as large as the crystal's primitive cell. That folds the bands, so the next band can be the same one, brought from another wavevector.", "With a gap under 0.1 eV the masses are unsure, since a slight error in the levels could close it, or change a light mass greatly.", "A check of the slopes at some points suggests that the interpolation makes the electrons about 9% too heavy.", "The remaining notes are on the crystal's structure and ground state.", "The magnetic order is undecided, since the lowest states are too close to rank with confidence."]}, "run_times": {"this_property": ["r²SCAN+U single point with band energies, 4 runs (40 atoms, 240 k-points, spin-polarised): from 21 min (bands at 32 k-points) to 49 min (bands at 320 k-points) on 16 vCPUs, summing to 2.7 h.", "BoltzTraP2, band interpolation and Boltzmann transport (40 atoms, 8 bands, 64 irreducible k-points): 5 s on 4 vCPUs (AMD EPYC).", "Together these used 43 vCPU-hours."]}}